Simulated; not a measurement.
{"formula": "MoSeS", "space_group": "P-6m2", "property": "second-order optical susceptibility", "method": {"name": "r²SCAN perturbation theory to third order, for the electrons at low frequency with the ions held, on the structure from r²SCAN+rVV10", "program": "The DFT code, with our own scripts for the figures over directions", "known_error": "In our tests on CdTe, ZnGeP₂, GaAs and ZnO, whose gaps in r²SCAN are under 1.5 eV, the largest entries were 1.2, 1.2, 1.35 and 3.2 times those measured with infrared light (ZnO's by Zu et al., arXiv:2304.14532), and a smaller entry was far rougher."}, "notes": ["The response has local fields but no excitons, and keeps r²SCAN's own gap, which is about 0.9 eV on its k-mesh, though a mesh can miss the band edges.", "d is half of χ⁽²⁾, in Voigt's notation with x along a and z along c. Symmetry, and Kleinman's at low frequency, gives the entries that aren't listed, and all change sign in the inverted crystal.", "A powder's d is Kurtz and Perry's root mean square over orientations, which ignores phase matching. The largest d is a size, without its sign.", "A direction in square brackets is a lattice vector's."], "caution": "The crystal's structure or ground state is in some doubt; see the notes after the results.", "structure": {"cell": {"a": 3.237, "c": 12.766}, "sites": [["Mo", "1a", 0, 0, 0], ["Mo", "1d", "1/3", "2/3", 0.5], ["Se", "2g", 0, 0, 0.3683], ["S", "2h", "1/3", "2/3", 0.1204]], "relaxed_in": "r²SCAN+rVV10", "starting_structure": "a calculated one from the Alexandria database"}, "values": {"powder_d_pm_per_V": 7.59, "largest_d_with_pump_and_harmonic_polarised_alike_pm_per_V": 11.0, "light_polarised_for_that_d": "along [1 −1 0]", "d_pm_per_V": {"d22": -11.0}, "refractive_indices_for_light_polarised": {"across c": 3.94, "along c": 2.525}, "miller_ratio_pm_per_V": 0.005}, "ground_state": {"method": "r²SCAN+rVV10", "program": "dft", "energy_above_hull_meV_per_atom": 13, "magnetic_order": "none"}, "notes_on_the_results": {"notes": ["Miller's ratio is the powder's d over the cube of the mean linear susceptibility. The run bounds its own numerical error at 0.03 pm/V in an entry of d.", "The remaining notes are on the crystal's structure and ground state.", "At its size, the gap in r²SCAN+rVV10 is typically 20 to 40% too narrow, by our tests, and can be under half the real one."]}, "run_times": {"this_property": ["r²SCAN DFPT Raman tensors and χ⁽²⁾ with their ground state (6 atoms, 98 k-points, 676-point k-mesh for the density and further k-points of its own for the field's response): 79 s on 16 vCPUs (AMD EPYC)."]}}